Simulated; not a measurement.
{"formula": "Na3P", "space_group": "P6_3/mmc", "property": "orbital make-up of the electronic states", "method": {"name": "r²SCAN, with Löwdin's projections of the states", "program": "our DFT code", "known_error": "In our tests on 61 crystals, our DFT code and VASP agreed within 0.05 eV on a centre and 1 point on a share nine times in ten, but another choice of orbitals often changes a share by 10 to 60% of itself, and typically moves a centre by 0.1 eV, or by 0.3 for an early metal's d and 0.7 for a metal's p."}, "notes": ["Our DFT code projects the states on free atoms' orbitals, made orthogonal by Löwdin's method, and our own script averages over energy, so counts and shares are approximate.", "A shell's centre is the mean energy of the middle 80% of its filled states, over all its element's atoms, and its marks are the means around their 10% and 90% points. Its count includes its share of the bonds, so a formally empty shell has one too.", "Energies are from the valence-band top, and states are counted down to −17 eV. A shell may have gaps between its marks, so its centre is a mean and needn't be a level. Weight in a distant band can pull a mark far out, and the centre too.", "The shares of the highest filled and the lowest empty state are means over any states that are degenerate with them. Those within 0.3 eV can differ, since a flatter band nearby can outweigh that state."], "caution": "Some of these results are doubtful; see the notes after them.", "values": {"filled_shells": {"P 3p": {"electrons_per_atom": 4.8, "centre_eV": -0.81, "lower_mark_eV": -1.8, "upper_mark_eV": -0.2}}, "shares_within_0.3_eV_of_the_valence_band_top_percent": {"P 3p": 95, "the rest": 5}, "shares_within_0.3_eV_of_the_conduction_band_bottom_percent": {"P 3p": 12, "the rest": 88}, "shares_of_the_highest_filled_state_percent": {"P 3p": 97, "the rest": 3}, "shares_of_the_lowest_empty_state_percent": {"the rest": 100}}, "structure": {"cell": {"a": 4.928, "c": 8.775}, "sites": [["Na", "2b", 0, 0, 0.25], ["Na", "4f", "1/3", "2/3", 0.5804], ["P", "2c", "1/3", "2/3", 0.25]], "relaxed_in": "r²SCAN", "starting_structure": "a measured one from the Crystallography Open Database"}, "ground_state": {"method": "r²SCAN", "program": "our DFT code", "energy_above_hull_meV_per_atom": 0, "magnetic_order": "none"}, "notes_on_the_results": {"notes": ["The rest of the states lies in shells that aren't named, such as most elements' outer s, or in no orbital, as between the atoms. At the conduction-band bottom it is so large that the named shells are a poor description. Most metals' empty p shells aren't projected on, so their neighbours' counts and shares take in part of that weight.", "The remaining notes are on the crystal's structure and ground state.", "At its size, the gap in r²SCAN is typically 20 to 40% too narrow, by our tests, and can be under half the real one."]}, "run_times": {"this_property": ["Our DFT code, r²SCAN single point with density of states (8 atoms, 196 k-points, 1,183-point k-mesh for the density of states): 6 s on 16 vCPUs (AMD EPYC)."]}}